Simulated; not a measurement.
{"formula": "Ti3AsN2", "space_group": "P6_3/mmc", "property": "electric field gradients and quadrupole couplings", "method": {"name": "r²SCAN", "program": "dft", "known_error": "In our tests on 74 crystals, 83 quadrupole couplings of various elements lay typically 10% from the measured ones, and within 25% four times in five, though small ones can be far off."}, "notes": ["The gradients are for atoms at rest. Vzz is the tensor's principal value of largest size. A coupling is the size of eQVzz/h, for the isotope's tabulated quadrupole moment Q (Stone, IAEA, INDC(NDS)-0833, 2021). A site's number counts its element's sites in the structure's order."], "caution": "Some of these results are doubtful; see the notes after them.", "values": {"sites": {"Ti1": {"Vzz_1e21_V_per_m2": 0.72, "asymmetry": 0.0, "isotope": "49Ti", "quadrupole_coupling_size_MHz": 4.3, "highest_NQR_line_MHz": 0.921}, "Ti2": {"Vzz_1e21_V_per_m2": 0.84, "asymmetry": 0.0, "isotope": "49Ti", "quadrupole_coupling_size_MHz": 4.99, "highest_NQR_line_MHz": 1.07}, "As": {"Vzz_1e21_V_per_m2": -9.38, "asymmetry": 0.0, "Vzz_axis": "along c", "isotope": "75As", "quadrupole_coupling_size_MHz": 70.6, "highest_NQR_line_MHz": 35.3}, "N": {"Vzz_1e21_V_per_m2": 0.0}}}, "structure": {"cell": {"a": 3.123, "c": 16.569}, "sites": [["Ti", "2a", 0, 0, 0], ["Ti", "4f", "1/3", "2/3", 0.137], ["As", "2b", 0, 0, 0.25], ["N", "4f", "1/3", "2/3", 0.5731]], "relaxed_in": "r²SCAN", "starting_structure": "a calculated one from the Open Quantum Materials Database"}, "ground_state": {"method": "r²SCAN", "program": "dft", "energy_above_hull_meV_per_atom": 99, "magnetic_order": "none"}, "notes_on_the_results": {"notes": ["By Löwdin's projections, As's p orbital along the axis of Vzz holds 1.38 electrons, and the two across it 1.21 each on average. These counts move charge from anions to cations, so they compare only between sites with like neighbours, and to about 0.03 electron. In our tests an imbalance of under 0.2 electron followed the gradient poorly.", "At N, Vzz is under 0.005 in size, and is counted as zero.", "At Ti1 and Ti2, a coarser mesh of k-points may change the gradient by up to a quarter, or by 0.04 × 10²¹ V/m² where it is small."]}, "run_times": {"this_property": ["r²SCAN single point with electric field gradients (12 atoms, 1,600 k-points): 9 s on 16 vCPUs (AMD EPYC).", "r²SCAN single point with electric field gradients (12 atoms, 768 k-points): 12 s on 4 vCPUs (AMD EPYC).", "r²SCAN single point (12 atoms, 768 k-points): 19 s on 4 vCPUs (AMD EPYC).", "Together these used 4.5 vCPU-minutes."]}}